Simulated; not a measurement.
{"formula": "Ca4P6O19", "space_group": "P-1", "property": "point defect", "of": {"defect": "Cl on O's site", "site": ["O", "2i", 0.1792, 0.9681, 0.4417]}, "method": {"name": "HSE06 supercell at one k-point, with the atoms held where r²SCAN left them after a search in PBEsol, and corrected for its size", "program": "VASP 6.6.1, with our DFT code for the band gap and the permittivities, and pydefect 0.10.1 for the correction"}, "notes": ["Charges from +1 to −1 were calculated, in a supercell of 116 atoms whose images lie 11.3 Å apart. There, at one mean-value k-point, away from Γ, VASP relaxed 13 defect structures with PBEsol, and then, with r²SCAN, the best at each charge that the defect held. A relaxation stops, often at its first step in the second functional, once it is predicted to gain under 4 meV more in the first or 8 meV in the second, and that gain is counted. One that runs out of steps may have up to 50 meV left. The size correction (after Kumagai and Oba) uses a static permittivity of 6.1 to 10.7 by axis. Of three sites it is on the one that is lowest at a charge of +1, by 0.45 and 1.55 eV in PBEsol. Its other charges were started only there, and on another site its levels may differ. Of the 19 sites that O has, only three were calculated.", "Only the nearest neighbours are listed, so longer bonds may be left out.", "The remaining notes are on the crystal's structure and ground state.", "The gap in r²SCAN is typically 20 to 30% too narrow, by our tests."], "caution": "Some of these results are doubtful; see the notes after them.", "values": {"host_band_gap_eV": 7.43, "stable_charges": [1, -1], "transition_levels": [{"charges": "+1/-1", "above_valence_band_eV": 4.68, "below_conduction_band_eV": 2.76}]}, "structure": {"cell": {"a": 6.872, "b": 9.173, "c": 12.82, "alpha": 109.59, "beta": 99.91, "gamma": 91.63}, "sites": [["Ca", "2i", 0.0264, 0.1837, 0.1478], ["Ca", "2i", 0.0986, 0.6484, 0.3338], ["Ca", "2i", 0.1878, 0.0094, 0.6348], ["Ca", "2i", 0.3537, 0.8716, 0.1223], ["P", "2i", 0.125, 0.1875, 0.88], ["P", "2i", 0.2049, 0.6307, 0.6212], ["P", "2i", 0.2728, 0.0526, 0.3754], ["P", "2i", 0.2857, 0.4621, 0.0923], ["P", "2i", 0.3733, 0.3314, 0.5833], ["P", "2i", 0.465, 0.759, 0.8496], ["O", "2i", 0.0023, 0.1172, 0.9436], ["O", "2i", 0.0061, 0.7753, 0.2126], ["O", "2i", 0.0496, 0.5941, 0.6795], ["O", "2i", 0.1113, 0.0958, 0.2973], ["O", "2i", 0.1286, 0.4324, 0.1523], ["O", "2i", 0.1601, 0.7245, 0.5462], ["O", "2i", 0.1792, 0.9681, 0.4417], ["O", "2i", 0.2197, 0.2677, 0.6307], ["O", "2i", 0.2404, 0.35, 0.9652], ["O", "2i", 0.2891, 0.0892, 0.8369], ["O", "2i", 0.2887, 0.477, 0.5504], ["O", "2i", 0.3066, 0.8138, 0.9163], ["O", "2i", 0.3355, 0.6204, 0.0943], ["O", "2i", 0.3502, 0.1336, 0.1202], ["O", "2i", 0.3892, 0.2156, 0.4635], ["O", "2i", 0.3902, 0.7255, 0.7181], ["O", "2i", 0.4241, 0.6185, 0.3492], ["O", "2i", 0.4378, 0.9725, 0.3201], ["O", "2i", 0.4901, 0.4047, 0.1422]], "relaxed_in": "r²SCAN", "starting_structure": "a calculated one from the Materials Project"}, "ground_state": {"method": "r²SCAN", "program": "our DFT code", "energy_above_hull_meV_per_atom": 1, "magnetic_order": "none"}, "notes_on_the_results": {"notes": ["VASP then ran HSE06 on three of the defect's structures and on the perfect cell, with the atoms held. Those are the states that were stable in r²SCAN or might become so, and the hybrid hasn't tested any other charge. The valence-band top is the perfect cell's highest level, moved by r²SCAN's step from its k-point to the true top, and the gap of 7.4 eV is HSE06's by our DFT code.", "As the Fermi level rises through the gap, the defect's charge goes from +1 to −1. (+1/−1) lies 4.68 eV above the valence-band top and 2.76 eV below the conduction-band bottom. It takes more than one electron at once (negative U), and there the charge 0 lies 0.65 eV higher.", "Counting from the valence-band top, the study from r²SCAN's energies, in the same gap, has (+1/−1) at 4.62 eV.", "At a charge of +1, it has 1 P at 2.05 Å and 2 Ca at 2.68 to 2.86 Å, where O had 1 P at 1.53 Å and 2 Ca at 2.37 to 2.78 Å, and lies 0.5 Å off the site. At a charge of −1, it has 3 Ca at 2.56 to 2.77 Å and 5 O at 2.79 to 3.02 Å, where O had 1 P at 1.53 Å, 3 Ca at 2.37 to 2.78 Å and 5 O at 2.49 to 2.98 Å (of which 1 P is now 3.17 Å away), and lies 0.5 Å off the site, and one P atom has moved 1.4 Å away from the defect's site.", "HSE06 often makes so wide a gap too narrow, by a few tenths of an eV or, in the widest, by over 2 eV, so levels may lie further from one edge or both than is given, and one just inside the true gap may be missed."], "on_the_method": {"known_error": "Twenty donors' levels were 0.13 eV from measured ones on average, but the eight deeper than 0.1 eV were 0.3 off and the worst 1.2."}}, "run_times": {"this_property": ["Our DFT code, r²SCAN single point (58 atoms, 18 k-points): 13 s on 16 vCPUs (AMD EPYC).", "Our DFT code, HSE06 single point with band energies (58 atoms, 12 k-points, bands at 1 k-point): 4.4 min on 32 vCPUs (AMD EPYC).", "Our DFT code, r²SCAN single point with band energies (58 atoms, 36 k-points, bands at 4 k-points): 26 s on 16 vCPUs (AMD EPYC).", "Our DFT code, r²SCAN DFPT Γ-point phonons, permittivity and Born charges with their ground state (58 atoms, 18 k-points, further k-points of its own for the field's response): 5.6 min on 16 vCPUs (AMD EPYC).", "pydefect, finite-size charge corrections, 14 runs: 2 to 3 s each on 4 vCPUs, summing to 33 s.", "Its runs, timed or not, include those on the perfect crystal, and the semilocal search for the defect's structures."]}}